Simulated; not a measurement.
{"formula": "Ba8IrPt2", "space_group": "C2/m", "property": "relaxed structure and formation energy", "method": {"name": "r²SCAN", "program": "our DFT code", "known_error": "On alloys and other crystals with few anions or none in our tests, it missed measured formation enthalpies by 0.05 eV per atom and volumes by 1.5% on average. Its competing phases and elements may have used any of our builds. Put on one zero, their energies agreed within 0.13 meV per atom in nine of ten, but about one magnetic run in fifty ended in another state."}, "notes": ["A learned potential took the relaxation's first steps, and DFT finished it. No distortion of lower symmetry was looked for, except any that an order of spins or orbitals brings, so the crystal may be unstable against one.", "The values with spin–orbit coupling rest on a further run, with no atom moved. All the others leave it out. In our tests on six compounds, our DFT code and VASP differed by 0.01 eV per atom on average in the coupling's effect on the formation energy.", "The hull is built from a list of measured and predicted phases of these elements, in the same method. Most of those were relaxed by a learned potential and then loosely by DFT, which in a few left the potential's cell as it was.", "In our tests the cohesive energies of 22 transition metals missed by 0.4 eV per atom on average, and a compound carries its elements' errors in proportion.", "The states at the Fermi level are averaged over about 0.1 eV.", "A label such as Ba1 counts that element's sites, in the structure's order.", "The formation energy is relative to bcc Ba, fcc Ir and fcc Pt.", "Our list of phases has no other structure of this formula, so none was compared."], "structure": {"cell": {"a": 15.304, "b": 9.24, "c": 7.697, "beta": 107.75}, "sites": [["Ba", "4i", 0.1252, 0, 0.7629], ["Ba", "4i", 0.3762, 0, 0.2634], ["Ba", "8j", 0.1283, 0.2267, 0.2584], ["Ir", "2a", 0, 0, 0], ["Pt", "4i", 0.263, 0, 0.518]], "relaxed_in": "r²SCAN", "before_relaxation": {"source": "a calculated one from the Alexandria database", "space_group": "C2/m", "cell": {"a": 15.325, "b": 9.332, "c": 7.738, "beta": 107.5}, "sites": [["Ba", "4i", 0.1265, 0, 0.7599], ["Ba", "4i", 0.3795, 0, 0.2568], ["Ba", "8j", 0.1294, 0.2263, 0.2587], ["Ir", "2a", 0, 0, 0], ["Pt", "4i", 0.2655, 0, 0.5164]]}}, "values": {"formation_energy_eV_per_atom": -0.438, "energy_above_hull_meV_per_atom": 54, "cohesive_energy_eV_per_atom": 3.6, "band_gap_eV": 0.0, "states_at_fermi_level_per_eV_per_atom": 0.66, "unenhanced_sommerfeld_coefficient_mJ_per_K2_per_mol_of_atoms": 1.55, "density_g_per_cm3": 5.39, "volume_Å3_per_atom": 47.12, "magnetic_order": "none", "formation_energy_with_spin_orbit_eV_per_atom": -0.398, "band_gap_with_spin_orbit_eV": 0.0, "states_at_fermi_level_with_spin_orbit_per_eV_per_atom": 0.67, "dimensions_of_bonding": 3, "is_polar": false, "nearest_neighbours_Å": {"Ba–Pt": 2.98, "Ba–Ir": 3.02}, "neighbours": {"Ba1": "1 Ir at 3.02 Å and 1 Pt at 3.23 Å (Ir–Ba–Pt 179°)", "Ba2": "1 Pt at 2.98 Å", "Ba3": "1 Ir at 3.13 Å and 2 Pt at 3.18 and 3.22 Å", "Ir": "6 Ba (2 at 3.02 and 4 at 3.13 Å) [octahedron, angles 84 to 96°]", "Pt": "6 Ba at 2.98 to 3.23 Å [octahedron, angles 82 to 103°]"}, "lowest_mixture_of_other_formulas": [{"formula": "Ba3Pt", "space_group": "R-3", "share_of_atoms": 0.727, "formation_energy_eV_per_atom": -0.579, "structure_is_from": "our own calculations"}, {"formula": "Ba8Ir7", "space_group": "P-6m2", "share_of_atoms": 0.136, "formation_energy_eV_per_atom": -0.312, "structure_is_from": "our own calculations"}, {"formula": "Ba4Ir", "space_group": "Cmmm", "share_of_atoms": 0.136, "formation_energy_eV_per_atom": -0.211, "structure_is_from": "OQMD"}], "energy_above_that_mixture_meV_per_atom": 54}, "notes_on_the_results": {"notes": ["No moments survive from a start with parallel spins."]}, "run_times": {"relaxation_and_ground_state": ["The learned potential PET-MAD, first guess at the structure, which DFT may not use (11 atoms): 13 s on 4 vCPUs (AMD EPYC).", "Our DFT code, r²SCAN single point, 2 runs (11 atoms): 18 s (64 k-points, light settings) and 44 s (24 k-points, spin-polarised) on 4 vCPUs (AMD EPYC).", "Our DFT code, r²SCAN single point (11 atoms, 64 k-points, spin-polarised, light settings): 31 s on 16 vCPUs (AMD EPYC).", "Our DFT code, r²SCAN relaxation, 2 runs (11 atoms): 19 s (80 k-points, 6 steps) and 20 s (168 k-points, 2 steps) on 16 vCPUs (AMD EPYC).", "Our DFT code, r²SCAN single point with band energies (11 atoms, 105 k-points, bands at 162 k-points): 33 s on 16 vCPUs (AMD EPYC).", "Our DFT code, r²SCAN single point with density of states (11 atoms, 48 k-points, 384-point k-mesh for the density of states): 16 s on 16 vCPUs (AMD EPYC).", "Our DFT code, r²SCAN+SOC single point with density of states (11 atoms, 48 k-points, 384-point k-mesh for the density of states): 69 s on 16 vCPUs (AMD EPYC).", "Together these used 55 vCPU-minutes."]}}